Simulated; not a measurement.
{"series": "4 layers of WSi₂N₄", "what_changes": "the stacking", "about": "These values are gathered from the members' own records, and the series may have further members that aren't given here. A pair of members is compared in the methods that have both. The methods disagree on it if two put it in opposite orders, each by more than any stated margin, and it's otherwise too close to tell if one is within that margin. Signs are counted likewise. A percentage is null where the mean size is within the margin. Agreement between methods doesn't show that they're right.", "quantities": [{"quantity": "the potential's step, in mV", "methods_and_checks": ["Plane-wave PAW DFT in VASP, for free-standing layers with static nuclei, each in its method's own structure. Any values in HSE06 or the RPA are instead single points on the r²SCAN+rVV10 structures. Each layer's type of structure is assumed, and it may never have been made in that form. A stacking's letters are its planes' sites from the bottom, with capitals for the anions and a space between layers. A step is the electrostatic potential in the vacuum above less that below. r²SCAN+rVV10's steps are 10% off measured ones in bilayers and 20% in thicker stacks, for BN and dichalcogenides. It puts MoS₂'s above those of WS₂, MoSe₂ and WSe₂, where the one study of all four puts it lowest. Binding energies and gaps weren't checked against measurements. "], "members": [{"member": "AbBcBbA BcCaCcB AbBcBbA BcCaCcB", "r²SCAN+rVV10": 132.0, "LDA": 139.7, "HSE06-D3(BJ)": 127.6}, {"member": "AbBcBbA BcCaCcB CaAbAaC AbBcBbA", "r²SCAN+rVV10": 401.1, "LDA": 421.2, "HSE06-D3(BJ)": 388.0}, {"member": "AbBcBbA BcCaCcB CaAbAaC BcCaCcB", "r²SCAN+rVV10": 134.3, "LDA": 140.9, "HSE06-D3(BJ)": 129.9}, {"member": "AbBcBbA CaAbAaC AbBcBbA BcCaCcB", "r²SCAN+rVV10": 134.1, "LDA": 140.6, "HSE06-D3(BJ)": 129.7}], "agreement": {"margin": 2.0, "all methods": {"on_each_member's_sign": {"agree": 4, "disagree": 0}, "on_each_pair's_order": {"agree": 3, "disagree": 0, "too_close_to_tell": 3}}, "LDA against r²SCAN+rVV10": {"on_each_member's_sign": {"agree": 4, "disagree": 0}, "on_each_pair's_order": {"agree": 3, "disagree": 0, "too_close_to_tell": 3}, "mean_difference": 10.2, "mean_absolute_difference_as_percent_of_the_mean_size": 5.1, "mean_absolute_difference_in_changes_between_members_as_percent_of_their_mean_size": 5.2}, "HSE06-D3(BJ) against r²SCAN+rVV10": {"on_each_member's_sign": {"agree": 4, "disagree": 0}, "on_each_pair's_order": {"agree": 5, "disagree": 0, "too_close_to_tell": 1}, "mean_difference": -6.58, "mean_absolute_difference_as_percent_of_the_mean_size": 3.3, "mean_absolute_difference_in_changes_between_members_as_percent_of_their_mean_size": 3.2}}}, {"quantity": "the binding energy per interface, in meV/Å²"}, {"quantity": "the gap, in eV", "methods_and_checks": ["Plane-wave PAW DFT in VASP, for free-standing layers with static nuclei, each in its method's own structure. Any values in HSE06 or the RPA are instead single points on the r²SCAN+rVV10 structures. Each layer's type of structure is assumed, and it may never have been made in that form. A stacking's letters are its planes' sites from the bottom, with capitals for the anions and a space between layers. A step is the electrostatic potential in the vacuum above less that below. r²SCAN+rVV10's steps are 10% off measured ones in bilayers and 20% in thicker stacks, for BN and dichalcogenides. It puts MoS₂'s above those of WS₂, MoSe₂ and WSe₂, where the one study of all four puts it lowest. Binding energies and gaps weren't checked against measurements. "], "members": [{"member": "AbBcBbA BcCaCcB AbBcBbA BcCaCcB", "r²SCAN+rVV10": 2.091, "LDA": 1.892, "HSE06": 2.574}, {"member": "AbBcBbA BcCaCcB CaAbAaC AbBcBbA", "r²SCAN+rVV10": 1.847, "LDA": 1.634, "HSE06": 2.337}, {"member": "AbBcBbA BcCaCcB CaAbAaC BcCaCcB", "r²SCAN+rVV10": 1.98, "LDA": 1.774, "HSE06": 2.465}, {"member": "AbBcBbA CaAbAaC AbBcBbA BcCaCcB", "r²SCAN+rVV10": 1.962, "LDA": 1.755, "HSE06": 2.45}], "agreement": {"margin": 0.01, "all methods": {"on_each_member's_sign": {"agree": 4, "disagree": 0}, "on_each_pair's_order": {"agree": 6, "disagree": 0}}, "LDA against r²SCAN+rVV10": {"on_each_member's_sign": {"agree": 4, "disagree": 0}, "on_each_pair's_order": {"agree": 6, "disagree": 0}, "mean_difference": -0.206, "mean_absolute_difference_as_percent_of_the_mean_size": 10.5, "mean_absolute_difference_in_changes_between_members_as_percent_of_their_mean_size": 5.7}, "HSE06 against r²SCAN+rVV10": {"on_each_member's_sign": {"agree": 4, "disagree": 0}, "on_each_pair's_order": {"agree": 6, "disagree": 0}, "mean_difference": 0.486, "mean_absolute_difference_as_percent_of_the_mean_size": 24.7, "mean_absolute_difference_in_changes_between_members_as_percent_of_their_mean_size": 3.2}}}]}